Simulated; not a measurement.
{"formula": "Sc3TaO7", "space_group": "C222_1", "property": "large polarons", "method": {"name": "r²SCAN, by Fröhlich's model and Feynman's solution of it, from the band masses, the Born charges and the vibrations at Γ", "program": "dft", "known_error": "In our tests on six simple semiconductors and halides, the electrons' coupling lay within 20% of the value that follows from measurements in five (listed by Devreese, arXiv:cond-mat/0004497) and was half of it in CuCl (whose measured phonon we took from memory), and holes, edges of d or f bands and compounds of Pb, Bi or Po weren't tested."}, "notes": ["Spin–orbit coupling is left out. Where an edge is made of the levels of Ta, other than s levels, it can change that carrier's mass severalfold, and the other values change with the mass.", "Masses are in electron masses, at the polar phonons' energy from each band edge, and α is the Fröhlich coupling. The model leaves out short-range forces, which can trap a carrier whatever its α.", "Here k is in the reciprocal vectors of the cell that is given.", "The remaining notes are on the crystal's structure and ground state.", "In a wide-gap oxide of Ti, V, Nb, Ta, Mo or W, the gap in r²SCAN is typically 0 to 15% below the measured edge of absorption, by our tests."], "caution": "Some of these results are doubtful; see the notes after them.", "structure": {"cell": {"a": 7.227, "b": 10.016, "c": 7.079}, "sites": [["Sc", "4a", 0.0466, 0, 0], ["Sc", "8c", 0.2302, 0.2649, 0.2396], ["Ta", "4a", 0.5034, 0, 0], ["O", "4b", 0, 0.1453, 0.25], ["O", "4b", 0, 0.417, 0.25], ["O", "4b", 0, 0.8743, 0.25], ["O", "8c", 0.1805, 0.367, 0.943], ["O", "8c", 0.2148, 0.3749, 0.5269]], "relaxed_in": "r²SCAN", "starting_structure": "a guess, made by putting other elements into another crystal's structure, and relaxing or resizing it with learned potentials"}, "values": {"electron_frohlich_coupling": null, "electron_polaron_binding_meV": null, "electron_polaron_mass_m_e": null, "hole_frohlich_coupling": null, "hole_polaron_binding_meV": null, "hole_polaron_mass_m_e": null, "mean_longitudinal_polar_phonon_meV": null}, "ground_state": {"method": "r²SCAN", "program": "dft", "energy_above_hull_meV_per_atom": 95, "magnetic_order": "none"}, "notes_on_the_results": {"notes": ["A vibration at Γ is imaginary, at 59i cm⁻¹, so the crystal would distort. That vibration's kinetic energy is 73% Sc and 23% O.", "ε∞ is 4.69. What follows is for the undistorted crystal, and leaves out any vibration that stays imaginary with the long wave's own field. By the others, 1/ε∞ − 1/ε₀, as a mean over directions, is 0.180. The longitudinal polar modes that screen most lie between 51 and 101 meV. Of all this, only ε∞ counts as a value.", "Electrons, at Γ: the conductivity mass is 1.8, and α uses ⟨√m⟩² = 1.9. Summed over the polar modes, α is 3.33, and with a mean phonon of 77 meV the length √(ħ/2mω) is 5.2 Å. The polaron is bound by 267 meV, and its mass is 4.0. So heavy a carrier, with so short a length, may really be a small polaron, which this model doesn't describe. Another valley at the zone-boundary point k = (0, 1, 0), 0.15 eV further from the gap, is left out. None of these numbers for the electrons counts as a value, since the crystal would distort.", "Holes, at the zone-boundary point k = (0, 1, 0): the conductivity mass is 2.1, and α uses ⟨√m⟩² = 2.2. Summed over the polar modes, α is 3.60, and with a mean phonon of 76 meV the length √(ħ/2mω) is 4.8 Å. The polaron is bound by 289 meV, and its mass is 4.8. So heavy a carrier, with so short a length, may really be a small polaron, which this model doesn't describe. Another valley at a point near k = (0.35, 0, 0), 0.06 eV further from the gap, is left out. None of these numbers for the holes counts as a value, since the crystal would distort.", "The remaining notes are on the crystal's structure and ground state.", "Learned potentials relaxed some other structures of this formula and put them higher, and DFT didn't calculate them, so one may still be lower."]}, "run_times": {"this_property": ["r²SCAN DFPT Γ-point phonons, permittivity and Born charges with their ground state (22 atoms, 48 k-points, further k-points of its own for the field's response): 62 s on 16 vCPUs (AMD EPYC).", "r²SCAN single point with band energies, 2 runs (22 atoms, 48 k-points, bands at 56 k-points): 15 to 16 s each on 16 vCPUs (AMD EPYC).", "r²SCAN single point with band energies, 5 runs (22 atoms, 48 k-points): from 16 s (bands at 4 k-points) to 16 s (bands at 7 k-points) on 4 vCPUs (AMD EPYC), summing to 80 s.", "Together these used 30 vCPU-minutes."]}}